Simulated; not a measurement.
{"formula": "Bi3InO7", "space_group": "C222_1", "property": "Seebeck coefficient against doping and temperature", "of": {"carriers": "electrons"}, "method": {"name": "Boltzmann equation at a constant relaxation time, on HSE06's bands with spin–orbit coupling, as our own script fitted them to its levels and r²SCAN's", "program": "The DFT code and BoltzTraP2 26.3.1", "known_error": "In our tests on 16 doped crystals with gaps under 1 eV in r²SCAN, it missed 66 measured coefficients by 20 μV/K in the median, and nine in ten by under 70."}, "notes": ["BoltzTraP2 interpolated the bands from 424 k-points that symmetry leaves distinct, and misses further points near the edges by about 2 meV.", "Each mass is that of one parabolic band with as many electrons and the same conductivity or Seebeck coefficient. Those are of the electrons alone, and count the undoped crystal's own among them.", "The values without an axis are for grains of all orientations side by side.", "While one sign of carrier conducts, the coefficient depends on how the relaxation time changes with energy, and not on its length. The second set of values has scattering in proportion to the density of states, which in doped crystals missed measurements by more, nearly always falling short, and sometimes had the wrong sign.", "The highest power factor is sought among the dopings of 10¹⁷ to 10²¹ per cm³ that give the coefficient the carriers' own sign, and leave the Fermi level within 0.5 eV of the gap.", "Doping only moves the Fermi level in the static crystal's bands, which is crude at 10²¹ per cm³. Phonon drag and polarons are left out, and whether the crystal can be so doped or so heated isn't calculated.", "The remaining notes are on the crystal's structure and ground state.", "The gap of an oxide of Zn, Cd, In or tetravalent Sn in r²SCAN is often half the real one."], "caution": "Some of these results are doubtful; see the notes after them.", "structure": {"cell": {"a": 7.806, "b": 10.663, "c": 7.648}, "sites": [["Bi", "4a", 0.0421, 0, 0], ["Bi", "8c", 0.231, 0.2653, 0.765], ["In", "4a", 0.5083, 0, 0], ["O", "4b", 0, 0.1488, 0.25], ["O", "4b", 0, 0.5913, 0.25], ["O", "4b", 0, 0.8502, 0.25], ["O", "8c", 0.1988, 0.357, 0.04], ["O", "8c", 0.2182, 0.3849, 0.4471]], "relaxed_in": "r²SCAN", "starting_structure": "a calculated one from the Alexandria database"}, "values": {"net_doping_per_cm3": [1e+18, 1e+19, 1e+20, 1e+21], "seebeck_coefficient_microvolt_per_K": {"300 K": [-660, -474, -279, -95], "600 K": [-118, -212, -322, -142], "900 K": [-41, -54, -155, -162]}, "seebeck_coefficient_with_scattering_by_density_of_states_microvolt_per_K": {"300 K": [-593, -406, -221, -74], "600 K": [-124, -208, -291, -121], "900 K": [4, -9, -118, -147]}, "seebeck_coefficient_by_axis_microvolt_per_K": {"a": {"300 K": [-666, -475, -279, -94], "600 K": [-213, -285, -325, -140], "900 K": [-118, -129, -204, -161]}, "b": {"300 K": [-651, -476, -282, -102], "600 K": [-148, -235, -332, -154], "900 K": [-129, -139, -213, -172]}, "c": {"300 K": [-648, -472, -278, -97], "600 K": [71, -46, -307, -145], "900 K": [110, 97, -31, -158]}}, "conductivity_over_relaxation_time_1e18_per_ohm_m_s": {"300 K": [0.025, 0.24, 2.4, 20], "600 K": [0.48, 0.54, 1.9, 16], "900 K": [2.5, 2.5, 3.0, 13]}, "conductivity_over_relaxation_time_by_axis_1e18_per_ohm_m_s": {"a": {"300 K": [0.051, 0.5, 4.9, 42], "600 K": [0.87, 1.0, 3.9, 33], "900 K": [4.4, 4.5, 5.7, 27]}, "b": {"300 K": [0.0057, 0.056, 0.54, 4.6], "600 K": [0.12, 0.13, 0.46, 4.0], "900 K": [0.56, 0.57, 0.71, 3.4]}, "c": {"300 K": [0.017, 0.16, 1.6, 13], "600 K": [0.45, 0.46, 1.3, 11], "900 K": [2.6, 2.5, 2.6, 9.1]}}, "undoped_seebeck_coefficient_microvolt_per_K": {"300 K": -314, "600 K": -106, "900 K": -40}, "undoped_seebeck_coefficient_with_scattering_by_density_of_states_microvolt_per_K": {"300 K": -340, "600 K": -113, "900 K": 5}, "undoped_seebeck_coefficient_by_axis_microvolt_per_K": {"a": {"300 K": -504, "600 K": -203, "900 K": -117}, "b": {"300 K": -33, "600 K": -137, "900 K": -128}, "c": {"300 K": -29, "600 K": 84, "900 K": 112}}, "undoped_conductivity_over_relaxation_time_1e18_per_ohm_m_s": {"300 K": 0.0042, "600 K": 0.48, "900 K": 2.5}, "undoped_conductivity_over_relaxation_time_by_axis_1e18_per_ohm_m_s": {"a": {"300 K": 0.0075, "600 K": 0.86, "900 K": 4.4}, "b": {"300 K": 0.0013, "600 K": 0.12, "900 K": 0.55}, "c": {"300 K": 0.0037, "600 K": 0.46, "900 K": 2.6}}, "undoped_carriers_of_each_sign_per_cm3": {"300 K": 1.2e+17, "600 K": 1.6e+19, "900 K": 1e+20}, "fermi_level_above_the_conduction_band_bottom_eV": {"300 K": [-0.14, -0.08, -0.01, 0.07], "600 K": [-0.19, -0.17, -0.09, 0.05], "900 K": [-0.19, -0.18, -0.15, 0.01]}, "conductivity_mass_in_electron_masses": {"300 K": [1.2, 1.2, 1.2, 1.4], "600 K": [1.5, 1.5, 1.6, 1.8], "900 K": [1.9, 1.9, 2.0, 2.2]}, "seebeck_mass_in_electron_masses": {"300 K": [4.0, 4.0, 4.0, 3.4], "600 K": [3.2, 3.2, 3.2, 2.8], "900 K": [2.7, 2.7, 2.7, 2.4]}, "highest_power_factor_over_relaxation_time_1e10_W_per_m_K2_s": {"300 K": 25, "600 K": 35, "900 K": 34}, "doping_at_that_power_factor_per_cm3": {"300 K": 4e+20, "600 K": 6e+20, "900 K": 9e+20}, "seebeck_coefficient_at_that_power_factor_microvolt_per_K": {"300 K": -170, "600 K": -187, "900 K": -170}, "gap_of_these_bands_eV": 0.39}, "ground_state": {"method": "r²SCAN", "program": "dft", "energy_above_hull_meV_per_atom": 87, "magnetic_order": "none"}, "notes_on_the_results": {"notes": ["The bands are r²SCAN's, corrected by a fit to HSE06's own levels at 38 k-points. Near the edges the fit misses a point that is left out of it by about 4 meV, on average.", "The bands have a gap of 0.39 eV, against a gap of 0.23 eV in r²SCAN with spin–orbit coupling.", "Within 0.3 eV of their bottom, the conduction bands have minima at a point near k = (0.57, 0.03, 0.44) (2 valleys, in one spin–orbit branch), at a point near k = (0.53, 0, 0.5) (2 valleys, in one spin–orbit branch, 0.01 eV higher) and at a point near k = (0.55, 0.05, 0.5) (2 valleys, 0.03 eV higher). Here k is in the reciprocal axes of the conventional cell. Valleys with a barrier of under 15 meV between them count as one. Where the coupling parts the spins, a valley that is named for a point may lie beside it.", "The undoped crystal's own electrons and holes change the coefficient by 10 μV/K or more up to 10¹⁸ per cm³ at 300 K, up to 10²⁰ at 600 K and up to 10²⁰ at 900 K, and the second set's often at heavier doping and lower temperature too. Those values hang on the gap, and on giving electrons and holes the same relaxation time.", "The undoped values hang on the gap, and the coefficient above all on the assumption that electrons and holes have the same relaxation time. At 900 K the two sets disagree even in its sign, so the bands alone don't settle it.", "The remaining notes are on the crystal's structure and ground state.", "The crystal lies 87 meV per atom above another structure of this formula, one from our own calculations in space group Ima2."]}, "run_times": {"this_property": ["r²SCAN+SOC single point with band energies, 11 runs (22 atoms, 60 k-points): from 27 s (bands at 8 k-points) to 91 s (bands at 64 k-points) on 16 vCPUs (AMD EPYC), summing to 11 min.", "Gaussian-process model of a hybrid's correction to the bands, 3 runs: 3 to 4 s each on 4 vCPUs (Intel Xeon), summing to 10 s.", "HSE06+SOC single point with band energies, 5 runs (22 atoms, 3×3×3 k-mesh, bands at 6 k-points, light settings): 93 s to 3.1 min each on 32 vCPUs, summing to 11 min.", "BoltzTraP2, band interpolation and Boltzmann transport (22 atoms, 8 bands, 424 irreducible k-points): 4 s on 4 vCPUs (Intel Xeon).", "BoltzTraP2, band interpolation and search for valleys (22 atoms, 8 bands, 424 irreducible k-points): 4 s on 4 vCPUs (Intel Xeon).", "Together these used 8.9 vCPU-hours."]}}